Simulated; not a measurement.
{"formula": "La3Ni8Sn", "space_group": "R3m", "property": "magnetic moments under pressure", "method": {"name": "r²SCAN, from cells of slightly less and more volume with the shape and atoms relaxed, at 0 K", "program": "dft", "known_error": "In our tests of r²SCAN on three strongly magnetic metals, the net moment's fall with pressure was within 12% of the measured one in two of them, but three times too small in YFe₂, and in 29 crystals whose d ln m/d ln V was 1 or more, another meta-GGA found no magnetic order in half, and typically differed by a factor of two in the rest."}, "notes": ["The values leave out spin–orbit coupling."], "caution": "The crystal's structure or ground state is in some doubt; see the notes after the results.", "values": {"log_moment_slope_with_log_volume": 4.55, "hydrostatic_bulk_modulus_GPa": 114}, "structure": {"cell": {"a": 5.106, "c": 25.087}, "sites": [["La", "3a", 0, 0, 0], ["La", "3a", 0, 0, 0.126], ["La", "3a", 0, 0, 0.5053], ["Ni", "3a", 0, 0, 0.3125], ["Ni", "3a", 0, 0, 0.8132], ["Ni", "9b", 0.1666, 0.8334, 0.8991], ["Ni", "9b", 0.1685, 0.8315, 0.3947], ["Sn", "3a", 0, 0, 0.6289]], "relaxed_in": "r²SCAN", "starting_structure": "a calculated one from the Alexandria database"}, "ground_state": {"method": "r²SCAN", "program": "dft", "energy_above_hull_meV_per_atom": 125, "magnetic_order": "ferromagnetic", "kind_of_order_is_decided_in_this_method": false}, "notes_on_the_results": {"notes": ["With 2% less and more volume (steps of 0.02 in ln V), and the shape and atoms relaxed, in the same magnetic order, the pressure changes by +2.39 and −2.16 GPa, which is a bulk modulus of 114 GPa. Each 1% of volume changes a by 0.35% and c by 0.30%.", "The integral of the spin density's size, which is 0.09 μB per atom, changes by −8.90% when squeezed and by +9.30% when stretched, so d ln m/d ln V is 4.55. The net moment changes by −0.049 and +0.050 μB per formula unit.", "The remaining notes are on the crystal's structure and ground state.", "The magnetic order is undecided, since the lowest states are too close to rank with confidence. DFT often gives a metal weak moments that the real one lacks, so this one's may not be real."]}, "run_times": {"this_property": ["r²SCAN relaxation in a fixed cell, 5 runs (12 atoms, 500 k-points, spin-polarised): from 47 s (2 steps) to 4.1 min (3 steps) on 16 vCPUs (Intel Xeon), summing to 9.9 min."]}}